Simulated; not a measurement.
{"formula": "MgCdSi2P4", "space_group": "I-4", "property": "Seebeck coefficient against doping and temperature", "of": {"carriers": "holes"}, "method": {"name": "Boltzmann equation at a constant relaxation time, on r²SCAN's bands with spin–orbit coupling", "program": "The DFT code and BoltzTraP2 26.3.1"}, "notes": ["BoltzTraP2 interpolated the bands from 316 k-points that symmetry leaves distinct, and misses further points near the edges by about 2 meV.", "Each mass is that of one parabolic band with as many holes and the same conductivity or Seebeck coefficient.", "The values without an axis are for grains of all orientations side by side.", "While one sign of carrier conducts, the coefficient depends on how the relaxation time changes with energy, and not on its length. The second set of values has scattering in proportion to the density of states, which in doped crystals missed measurements by more, nearly always falling short, and sometimes had the wrong sign.", "Doping only moves the Fermi level in the static crystal's bands, which is crude at 10²¹ per cm³. Phonon drag and polarons are left out, and whether the crystal can be so doped or so heated isn't calculated.", "The remaining notes are on the crystal's structure and ground state.", "The gap in r²SCAN is typically 20 to 30% too narrow, by our tests."], "caution": "Some of these results are doubtful; see the notes after them.", "values": {"net_doping_per_cm3": [1e+18, 1e+19, 1e+20, 1e+21], "seebeck_coefficient_microvolt_per_K": {"300 K": [534, 354, 231, 115], "600 K": [729, 532, 340, 162], "900 K": [778, 580, 383, 189]}, "seebeck_coefficient_with_scattering_by_density_of_states_microvolt_per_K": {"300 K": [352, 166, 36, 40], "600 K": [539, 343, 163, 65], "900 K": [642, 445, 253, 103]}, "seebeck_coefficient_by_axis_microvolt_per_K": {"a": {"300 K": [556, 373, 240, 115], "600 K": [734, 536, 344, 162], "900 K": [780, 582, 384, 190]}, "c": {"300 K": [500, 322, 215, 115], "600 K": [719, 522, 333, 161], "900 K": [774, 576, 379, 187]}}, "conductivity_over_relaxation_time_1e18_per_ohm_m_s": {"300 K": [0.044, 0.42, 3.7, 30], "600 K": [0.029, 0.29, 2.8, 25], "900 K": [0.022, 0.22, 2.2, 20]}, "conductivity_over_relaxation_time_by_axis_1e18_per_ohm_m_s": {"a": {"300 K": [0.04, 0.39, 3.7, 31], "600 K": [0.03, 0.3, 2.9, 26], "900 K": [0.023, 0.23, 2.3, 21]}, "c": {"300 K": [0.051, 0.47, 3.6, 28], "600 K": [0.028, 0.28, 2.7, 23], "900 K": [0.021, 0.21, 2.1, 18]}}, "undoped_seebeck_coefficient_microvolt_per_K": {"900 K": -476}, "undoped_seebeck_coefficient_with_scattering_by_density_of_states_microvolt_per_K": {"900 K": -933}, "undoped_seebeck_coefficient_by_axis_microvolt_per_K": {"a": {"900 K": -491}, "c": {"900 K": -439}}, "undoped_conductivity_over_relaxation_time_1e18_per_ohm_m_s": {"900 K": 0.00018}, "undoped_conductivity_over_relaxation_time_by_axis_1e18_per_ohm_m_s": {"a": {"900 K": 0.00019}, "c": {"900 K": 0.00015}}, "undoped_carriers_of_each_sign_per_cm3": {"900 K": 2000000000000000.0}, "fermi_level_below_the_valence_band_top_eV": {"300 K": [-0.07, -0.01, 0.07, 0.16], "600 K": [-0.26, -0.14, -0.01, 0.13], "900 K": [-0.47, -0.29, -0.11, 0.08]}, "conductivity_mass_in_electron_masses": {"300 K": [0.65, 0.67, 0.77, 0.94], "600 K": [0.96, 0.97, 0.99, 1.1], "900 K": [1.3, 1.3, 1.3, 1.4]}, "seebeck_mass_in_electron_masses": {"300 K": [1.4, 1.6, 2.7, 4.3], "600 K": [3.1, 3.1, 3.3, 3.4], "900 K": [3.0, 3.0, 3.0, 2.9]}, "highest_power_factor_over_relaxation_time_1e10_W_per_m_K2_s": {"300 K": 41, "600 K": 65, "900 K": 71}, "doping_at_that_power_factor_per_cm3": {"300 K": 8e+20, "600 K": 9e+20, "900 K": 1e+21}, "seebeck_coefficient_at_that_power_factor_microvolt_per_K": {"300 K": 128, "600 K": 174, "900 K": 189}, "gap_of_these_bands_eV": 1.72}, "structure": {"cell": {"a": 5.702, "c": 10.355}, "sites": [["Mg", "2a", 0, 0, 0], ["Cd", "2c", 0, 0.5, 0.25], ["Si", "2b", 0, 0, 0.5], ["Si", "2d", 0, 0.5, 0.75], ["P", "8g", 0.2056, 0.253, 0.6231]], "relaxed_in": "r²SCAN", "starting_structure": "a calculated one from the Open Quantum Materials Database"}, "ground_state": {"method": "r²SCAN", "program": "dft", "energy_above_hull_meV_per_atom": 0, "magnetic_order": "none"}, "notes_on_the_results": {"notes": ["The bands have a gap of 1.72 eV, against a gap of 1.72 eV without spin–orbit coupling.", "Within 0.3 eV of their top, the valence bands have maxima at Γ (one valley), at a point near k = (0.04, 0.62, 0) (4 valleys, 0.09 eV lower), at Γ (one valley, 0.20 eV lower) and at Γ (one valley, 0.25 eV lower). Here k is in the reciprocal axes of the conventional cell. Valleys with a barrier of under 15 meV between them count as one.", "The undoped values hang on the gap, and the coefficient above all on the assumption that electrons and holes have the same relaxation time. At 900 K they hold only for a perfect crystal, since a real one's defects can outnumber so few carriers. At 900 K the coefficient can be tens of μV/K off, since the sums count no state over 18 kT from the Fermi level. At 300 and 600 K the gap is too wide for the sums to give them.", "The highest power factor is sought among the dopings of 10¹⁷ to 10²¹ per cm³ that give the coefficient the carriers' own sign, and leave the Fermi level within 0.5 eV of the gap. At 900 K it is still rising at one of those limits."], "on_the_method": {"known_error": "In our only tests with gaps over 1 eV in r²SCAN, on three oxides and TiCoSb, whose gaps reach 2.2 eV, it fell short of all 14 measured coefficients, typically by a third."}}, "run_times": {"this_property": ["r²SCAN+SOC single point with band energies, 3 runs (8 atoms, 4×4×4 k-mesh): from 11 s (bands at 39 k-points) to 30 s (bands at 137 k-points) on 16 vCPUs (AMD EPYC), summing to 64 s.", "BoltzTraP2, band interpolation and Boltzmann transport (8 atoms, 16 bands, 316 irreducible k-points): 6 s on 4 vCPUs (AMD EPYC).", "BoltzTraP2, band interpolation and search for valleys (8 atoms, 16 bands, 316 irreducible k-points): 4 s on 4 vCPUs (AMD EPYC).", "Together these used 18 vCPU-minutes."]}}